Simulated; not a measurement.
{"step": "Ru(C6H6)(chd)* → Ru(cyclo[CCHCHCHCHCH])(chd)* + H*", "covered_by": "H*, 26 in the cell, or 16.1 a nm²", "abbreviations": {"chd": "1,3-cyclohexadiene, C6H8", "C6H6": "benzene, C6H6"}, "face": "RuAl(100)", "about": "Part of a network of reactions for the thermal atomic layer deposition of RuAl on itself. The slab was cut from the crystal at rev-vdW-DF2's lattice (a = 2.993 Å), and is 8.8 Å thick, with its lowest 57% of atoms held and Al outermost. In rev-vdW-DF2 it had the lowest surface energy of 8 endings of 5 low-index faces that aren't polar, each in its smallest cell, at chemical potentials midway between those of the film's equilibria with its two neighbouring solids. In rev-vdW-DF2's tests of this slab with Cl, CO and an adatom, a finer k-mesh than the energies' moved an energy of adsorption by up to 0.02 eV (0.9%), a wider cell (where the site was the same) by 0.02 eV (0.9%), and more held layers by 0.02 eV (1.2%), where the percentages are of those energies' mean size.", "method": "Plane-wave PAW DFT in our DFT code. rev-vdW-DF2 made the structures and vibrations, from starts that learned potentials proposed, and r²SCAN+rVV10, optB88-vdW and RPBE are single points on those structures. optB88-vdW is close kin to rev-vdW-DF2, so their agreement shows little. RPBE has no dispersion, so it binds large fragments too weakly, to the slab and to each other. A star marks what is adsorbed. Energies are electronic, with no zero-point energy unless they say so. PET-MAD ran with D3 dispersion. The slab is Al72Ru54, with its lowest 72 atoms held, in a cell of 1.61 nm² by 30 Å, with a dipole correction. Its k-mesh is 2×2 shifted for structures and 3×3 for energies, which are extrapolated from a Gaussian smearing of 0.2 eV. Each energy had a search for lower electronic states. rev-vdW-DF2's also tested for a magnet, and the other methods have spin only where it found one. In a bond or a structure the slab's atoms are marked (s) and the layer's (l), and z is from the slab's highest atom under the layer alone. Atoms count as bonded within 1.22 times the sum of their covalent radii plus 0.1 Å, and hollows of different stacking aren't told apart. Wavenumbers are with the slab held still, so by the reduced mass the stretch of a bond to one of its atoms is too low, by up to about half where that atom is much the lighter. The layer is held still too, so the stretch of a heavy atom's bond to one of its light atoms can be several times too low. The layer's copies are spectators, and whatever the equation names is added to them. Every structure has that same count, which stay whole on the slab but are arranged anew, and its energy is taken against the layer alone, as its own search arranged it, which needn't be the lowest way. What is added can squeeze the spectators into the rest of a small cell, which can cost more than on a wide face at this coverage. Only a metal atom that is added, bare or in a complex, may bond to spectators, and not if one of its ligands is their like. Any other bond to one counts as another species, and so as another step. Whether such a layer would form, or last at a process's temperature, isn't tested here. Each reactant and product is at its lowest found, in a cell of its own with the whole layer. But Ru(C6H6)(chd)* was sought by landing the free molecule, so a lower form may lie behind a barrier. A path may pass through such a form, and the values still count from the given one.", "the_layer_alone_in_rev-vdW-DF2": {"copies_by_their_bonds": {"H to 1 Ru": 15, "H to 1 Al": 11}}, "search": "The learned potential PET-MAD began 18 scans and 40 guesses with the bonds half made, tried tops in 112 further arrangements of the spectators, and refined the lowest. DFT tried 3 of its lowest paths, and a lower one may exist. Moves between sites, of the spectators too, are taken to be faster than the step.", "known_errors": ["Against 15 barriers of small molecules on Ru, Rh, Ir and NiAl, derived from measurements (three are those of functionals that match molecular beams, one of them RPBE), the mean absolute error was 0.41 eV (46% of the mean size) in rev-vdW-DF2, 0.50 (55%) in r²SCAN+rVV10, 0.35 (39%) in optB88-vdW and 0.16 (18%) in RPBE. On average rev-vdW-DF2 put the 7 from the gas 0.56 eV (77%) too low, the 5 splittings on the surface 0.29 eV (31%) too low and the 3 recombinations 0.28 eV (22%) too high. In rev-vdW-DF2, 29 differences between them of over 0.2 eV (0.87 on average) were 58% off, and 86% had the right sign. So rev-vdW-DF2 missed our pass mark (0.2 eV and 25%, with differences under 50% off and 85% right in sign). RPBE met it. Trends between faces are barely tested. No measured case had a halogen, a precursor or a large ligand, or was on Mo or a silicide.", "In all 26 whole reactions that were checked against tabulated enthalpies (of metal halides, carbonyls and RuO₄), all four methods put the way from the gaseous precursor to the film too far uphill, by a mean 1.6 to 1.9 eV a molecule (47% to 57% of the mean size). Their spread doesn't show this error, and how it's shared among the steps is unknown.", "That check is of clean faces. Among spectators only two values were checked, water's binding among O on Ru and CO's barrier to burning among O on Rh (with 0.44 of a layer, against the measured 0.5), and the mean absolute error was 0.18 eV (20% of the mean size) in rev-vdW-DF2, 0.33 (37%) in r²SCAN+rVV10, 0.18 (21%) in optB88-vdW and 0.27 (30%) in RPBE. These are too few for a pass.", "A lower arrangement may exist. A fragment that is no step's reactant has seldom had such a start.", "Of 161 random states and tops on covered faces, a search twice as long from another seed found one lower by over 0.1 eV for 29 (18%), by 1.12 eV at most, and only a higher one for 25. It found one for 1 of the 2 that had none.", "In 14 random cases with no spin in the narrower cells, VASP's r²SCAN+rVV10 gave the saddles' heights over their two ends within 0.008 eV of this program's on average (1.0% of their mean size), and 0.04 eV at worst."], "outcome": "The top is a saddle that was converged on DFT's forces, with a negative curvature along its mode. DFT relaxations from its two sides gave the structures before and after it. Those could stop at 0.05 eV/Å, so either may be a shelf and no true minimum.", "top_above_the_reactants_eV": {"covered": {"rev-vdW-DF2": 1.5}, "clean": {"rev-vdW-DF2": 0.66, "r²SCAN+rVV10": 0.87, "optB88-vdW": 0.67, "RPBE": 1.18}}, "top_above_the_free_molecule_eV": {"covered": {"rev-vdW-DF2": -0.23, "r²SCAN+rVV10": -0.03, "optB88-vdW": -0.45, "RPBE": 1.19, "range": "1.64 eV, 345% of their mean size (0.42 eV without RPBE)", "signs": "differ, but only by RPBE's"}, "clean": {"rev-vdW-DF2": 0.03, "r²SCAN+rVV10": 0.19, "optB88-vdW": -0.08, "RPBE": 1.39}}, "rise_of_the_top_from_the_clean_face_eV": {"rev-vdW-DF2": -0.25, "r²SCAN+rVV10": -0.23, "optB88-vdW": -0.38, "RPBE": -0.2, "range": "0.18 eV, 68% of their mean size (0.15 eV without RPBE)", "signs": "agree"}, "rates": {"about": "By transition-state theory, at kT/h over the highest in free energy of the top and the two sides, with no tunnelling, diffusion or count of equivalent paths. Where two fragments meet, a constant is per site, and is to be multiplied by both coverages. The adsorbate's atoms vibrate harmonically on a rigid slab, with imaginary modes and those under 50 cm⁻¹ raised to that, which understates the entropy of what is loosely bound. They leave out the layer's own vibrations and the entropy of its arrangements. The products apart have no energy here, so no rise to them is counted.", "°C": [200, 300, 400], "forward": {"rev-vdW-DF2_zero_point_change_to_the_top_eV": -0.15, "rev-vdW-DF2_prefactor_over_the_top_at_300_°C_per_s": "1.0e+13", "log10_rate_constant_per_s": {"rev-vdW-DF2": [-1.5, 1.1, 2.9], "r²SCAN+rVV10": [-6.2, -2.8, -0.4], "optB88-vdW": [1.1, 3.2, 4.7], "RPBE": [1.0, 3.2, 4.7], "range": [7.3, 6.0, 5.1], "range_without_RPBE": [7.3, 6.0, 5.1]}}, "from_the_gas": {"about": "Of an ideal gas that is trapped at every collision, and then either leaves or takes this step, on 15 sites a nm². It assumes a free way to where the path begins, which may be a ready hole in the layer, so the real chance may be orders of magnitude lower.", "collisions_per_site_and_s_at_10_Pa": [5000.0, 4600.0, 4200.0], "log10_chance_per_collision_if_the_way_in_is_free": {"rev-vdW-DF2": [-1.9, -2.5, -2.9], "r²SCAN+rVV10": [-4.0, -4.2, -4.3], "optB88-vdW": [-0.1, -0.6, -1.2], "RPBE": [-17.0, -15.0, -13.5], "range": [16.9, 14.4, 12.3], "range_without_RPBE": [3.9, 3.6, 3.1]}}}, "in_rev-vdW-DF2": {"apart": {"Ru(C6H6)(chd)*": "C to 1 Al (×4)", "H*": "H to 1 Ru"}, "along_the_path": {"before": {"eV_against_the_top_on_the_structures_mesh": -0.22, "parting_C16–H17_Å": 1.15, "bonded": "C to 1 Al (×2)"}, "top": {"eV_against_the_top_on_the_structures_mesh": 0.0, "bonded": "C to 1 Al (×2)"}, "after": {"eV_against_the_top_on_the_structures_mesh": -1.18, "parting_C16–H17_Å": 2.24, "bonded": "C to 1 Al (×2); H to 1 Al and 1 Ru"}}, "at_the_top": {"bonds_to_the_slab_Å": {"C16–Al(s)": [2.03], "C26–Al(s)": [2.06]}, "own_bonds_Å": {"Ru1–C2": 2.14, "Ru1–C4": 2.13, "C2–C4": 1.43, "Ru1–C6": 2.17, "C4–C6": 1.43, "C6–C8": 1.52, "C8–C11": 1.54, "Ru1–C14": 2.18, "C2–C14": 1.43, "C11–C14": 1.51, "Ru1–C18": 2.28, "C16–C18": 1.46, "Ru1–C20": 2.18, "C18–C20": 1.42, "Ru1–C22": 2.27, "C20–C22": 1.43, "Ru1–C24": 2.21, "C22–C24": 1.41, "Ru1–C26": 2.29, "C16–C26": 1.54, "C24–C26": 1.48, "C26–H27": 1.16}, "bader_charge_e": -0.92, "bader_charges_e": {"Ru1": 0.69, "C2": -0.1, "C4": -0.1, "C6": -0.11, "C8": 0.05, "C11": 0.05, "C14": -0.1, "C16": -0.61, "C18": -0.1, "C20": -0.09, "C22": -0.07, "C24": -0.12, "C26": -0.6}, "work_function_eV": {"the_layer_alone": 5.49, "with_it": 4.68}, "wavenumbers_cm-1": "325i 31 41 68 73 87 118 136 154 184 214 253 287 323 357 379 386 447 475 516 520 556 584 612 622 690 772 778 809 828 837 842 851 870 888 898 907 918 925 949 973 978 988 995 1000 1024 1054 1091 1100 1121 1125 1160 1163 1201 1214 1249 1294 1300 1316 1341 1378 1385 1410 1417 1428 1444 1446 1458 2383 2892 2918 2947 2987 3038 3046 3047 3055 3066 3071 3079 3094", "to_the_nearest_spectators_Å": ["H27–H(l) 2.13", "H10–H(l) 2.31", "H25–H(l) 2.35"], "structure_Å": "Ru1 0.00 0.00 3.92; C2 -0.53 0.37 5.96; H3 -0.10 -0.24 6.76; C4 0.18 1.50 5.43; H5 1.16 1.77 5.81; C6 -0.42 2.10 4.28; H7 0.18 2.84 3.73; C8 -1.92 2.30 4.23; H9 -2.18 3.18 4.85; H10 -2.22 2.55 3.20; C11 -2.67 1.05 4.72; H12 -3.41 1.30 5.50; H13 -3.25 0.61 3.89; C14 -1.72 0.01 5.26; H15 -2.16 -0.96 5.51; C16 1.22 -0.17 1.65; H17 1.77 -0.98 0.85; C18 2.01 -0.08 2.86; H19 2.82 0.66 2.93; C20 1.90 -1.08 3.87; H21 2.61 -1.10 4.70; C22 0.89 -2.09 3.78; H23 0.84 -2.88 4.53; C24 -0.17 -1.93 2.87; H25 -1.04 -2.59 2.93; C26 -0.13 -0.89 1.82; H27 -0.97 -0.11 2.05; Al(s) 1.42 0.86 -0.08; Al(s) -0.70 -1.24 -0.13; H(l) -2.80 0.85 1.53; H(l) -0.70 2.94 1.52; H(l) -2.81 -3.33 1.57"}}, "notes": ["Ru(C6H6)(chd)* is bound differently on the clean face (no bond to the slab), so the two faces' values are of unlike states."], "doubts": ["The barrier to getting through the layer from the gas has no estimate here, and may be what limits this step."], "run_times": ["a search for a fragment's layers with the learned potential PET-MAD (164 atoms): 2,407 s on 16 vCPUs (Intel Xeon).", "anneals by molecular dynamics, and relaxations with a learned potential, and not DFT (152 atoms): 103 s on one shared H100.", "relaxations with a learned potential, and not DFT (152 atoms): 1 s on one shared H100.", "rev-vdW-DF2 relaxation of a slab in our DFT code, 4 runs (152 atoms): 57 to 400 s each on 16 vCPUs (AMD EPYC, Intel Xeon).", "rev-vdW-DF2 single point on a slab in our DFT code, with a search for lower electronic states, 4 runs (152 to 179 atoms): 43 to 826 s each on 16 vCPUs (AMD EPYC, Intel Xeon).", "a search for a fragment's poses with the learned potential PET-MAD (153 atoms): 1,210 s on 16 vCPUs (AMD EPYC).", "a search for a step's saddles with the learned potential PET-MAD, 2 runs (153 to 179 atoms): 2,728 to 4,921 s each on 16 vCPUs (AMD EPYC).", "a search for a fragment's poses among spectators with the learned potential PET-MAD (179 atoms): 682 s on 16 vCPUs (AMD EPYC).", "rev-vdW-DF2 search for a saddle and its ends in our DFT code, with the learned potential PET-MAD choosing the steps (179 atoms): 2,660 s on 16 vCPUs (Intel Xeon).", "r²SCAN+rVV10 single point on a slab in our DFT code, with a search for lower electronic states, 2 runs (152 to 179 atoms): 423 to 619 s each on 16 vCPUs (Intel Xeon).", "optB88-vdW single point on a slab in our DFT code, with a search for lower electronic states, 2 runs (152 to 179 atoms): 102 to 168 s each on 16 vCPUs (AMD EPYC, Intel Xeon).", "RPBE single point on a slab in our DFT code, with a search for lower electronic states, 2 runs (152 to 179 atoms): 95 to 332 s each on 16 vCPUs (Intel Xeon).", "rev-vdW-DF2 force constants of an adsorbate by finite differences in our DFT code, 5 runs (179 atoms): 1,345 to 3,156 s each on 16 vCPUs (AMD EPYC, Intel Xeon)."]}